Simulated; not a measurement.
{"formula": "MgTi2MnIr2Ga2", "space_group": "P-4m2", "property": "magnetic ground state among collinear orders", "method": {"name": "r²SCAN", "program": "dft", "known_error": "On metals of V to Ni other than oxides and halides in our tests, it told rightly whether a magnet has a net moment or is an antiferromagnet in 82 of 96, made strong magnets' net moments 14% too large on average, and gave moments to 13 of 22 that have no magnetic order. Its competing phases and elements may have used any of our builds. Put on one zero, their energies agreed within 0.13 meV per atom in nine of ten, but about one magnetic run in fifty ended in another state."}, "notes": ["The moments are spins alone, and a site's is that within a sphere whose radius is about 0.4 of its atom's shortest bond.", "The values with spin–orbit coupling rest on a further run, with no atom moved and the spins started along c. All the others leave it out.", "Plain r²SCAN's moments in the antiferromagnetic metals that we tested were about right where the measured ones are large, but 1 to 2 μB too high where those are about 2 μB or less. Plain r²SCAN also gives moments, small or large, to many metals that have no magnetic order."], "caution": "Some of these results are doubtful; see the notes after them.", "structure": {"cell": {"a": 4.417, "c": 6.033}, "sites": [["Mg", "1a", 0, 0, 0], ["Ti", "2g", 0, 0.5, 0.2566], ["Mn", "1c", 0.5, 0.5, 0.5], ["Ir", "1b", 0.5, 0.5, 0], ["Ir", "1d", 0, 0, 0.5], ["Ga", "2g", 0, 0.5, 0.7451]], "relaxed_in": "r²SCAN", "starting_structure": "a calculated one from the Open Quantum Materials Database"}, "values": {"magnetic_order": "antiferromagnetic", "kind_of_order_is_decided_in_this_method": true, "net_moment_μB_per_formula_unit": 0.0, "site_moments_μB": {"Mn": [3.81, -3.81]}, "with_spin_orbit": {"sizes_of_spin_moments_μB": {"Mn": 3.81}}, "without_it_on_the_same_k_points": {"sizes_of_spin_moments_μB": {"Mn": 3.81}}, "list_of_orders": [{"order": "spins opposed in all of the Mn–Mn pairs at 4.37 Å and none at 6.18 Å", "energy_meV_per_magnetic_atom": -127}, {"order": "the ground state's order (spins opposed in all of the Mn–Mn pairs at 4.37 Å and 1/3 at 6.18 Å)", "energy_meV_per_magnetic_atom": -118}, {"order": "spins opposed in half of the Mn–Mn pairs at 4.37 Å and 2/3 at 6.18 Å", "energy_meV_per_magnetic_atom": -67}, {"order": "spins opposed in half of the Mn–Mn pairs at 4.37 Å and all at 6.18 Å", "energy_meV_per_magnetic_atom": -51}, {"order": "parallel spins", "energy_meV_per_magnetic_atom": 0}]}, "ground_state": {"method": "r²SCAN", "program": "dft", "energy_above_hull_meV_per_atom": 35}, "notes_on_the_results": {"notes": ["By their coarse meshes of k-points, the list's energies can be several meV off.", "Spins are opposed in all of the Mn–Mn pairs at 4.42 Å and in all at 6.03 Å. The spins form alternating (111) layers, 2.8 Å apart.", "This is the lowest state found from six collinear starts. The list's distances and energies, per Mn, are from rougher runs with fewer k-points, on the structure relaxed from parallel spins. With the two compared states relaxed and with the full k-points, this state lies 134 meV per Mn below parallel spins. The order that is lowest in the list ends 2.9 meV per Mn above this one. The list leaves out further states, from −2.3 up."]}}